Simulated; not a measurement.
{"material": "I-4 Ni₃P(101) on P-3m1 Sc₂C(01-11)", "family": "joints between two conductors", "design": {"substrate": "Sc2C", "film": "Ni3P", "fit": 1}, "method": "One abrupt interface between two stoichiometric slabs in vacuum, at 0 K, with the film strained to the substrate. Each crystal was relaxed beforehand in r²SCAN+rVV10 in VASP. The learned potential PET-MAD ranked its faces and endings, and with D3 chose the arrangement, and but for a ferromagnet set the film's thinning and inner displacements and each slab's far face, which DFT holds as they are. r²SCAN+rVV10 in our DFT code (PAW, 480 eV, dipole correction) relaxed up to 6 Å on each side of the interface, and the same atoms of each slab alone, for up to three pairs of endings. The values are those of the pair with the highest work of separation less what its two cuts cost in the potential.", "check_against_measurements": {"summary": "The works were compared with published values for 30 pairs. The 6 pairs of solid elements, whose values rest on estimated surface energies, were 0.27 J/m² off (root mean square), but the 24 of a metal on a carbide, nitride or boride, mostly measured as liquid drops and then raised by 28% (the median by which the solid metals' calculated surface energies exceed their liquids' measured surface tensions), were 1.3 J/m² too high on average, and their differences hardly beat predicting none (1.15 against 1.26 J/m²). The work functions of 41 faces, nearly all of elements, were 0.31 eV off, and 0.11 eV too low on average. Works between other compounds, and the distance, are unchecked. About a fifth of the library was added after this comparison: most of its magnets, ordered alloys and semimetals, every crystal of over 24 atoms, and those with Pr, Nd or a noble gas.", "properties": {"work of separation": {"bar": "missed, with an error in a change of 1.18 J/m², against a bar of 0.45 and 1.44 for predicting no change", "least_change_taken_as_resolved": "1.45 J/m²"}, "contact potential": {"bar": "missed, with an error in a change of 0.41 eV, against a bar of 0.30 and 0.82 for predicting no change", "least_change_taken_as_resolved": "0.45 eV"}}}, "known_limit": "Where a line on other endings gives only their values, their warnings weren't printed. Such an ending may have a field, charge in its bands, next to no gap or rearranged atoms, as about half of those in a test of junctions did.", "warnings": ["Nothing tests whether the two crystals would react, or whether this interface could be grown. Other faces, endings or oxygen contents can give very different values."], "caution": "Some of these results are doubtful; see the notes after them.", "substrate": {"formula": "Sc2C", "space_group": "P-3m1", "lattice_lengths_A": [3.322, 3.322, 5.645], "face": "(01-11)", "cells_in_the_ending": 1, "outer_planes_before_relaxing": "ScC, Sc at 0.6 Å, ScC at 2.7 Å", "bare_work_function_eV": 3.15}, "film": {"formula": "Ni3P", "space_group": "I-4", "lattice_lengths_A": [8.844, 8.844, 4.317], "face": "(101)", "cells_in_the_ending": 1, "outer_planes_before_relaxing": "NiP, Ni₃ at 0.7 Å, Ni₂ at 1.2 Å, P at 1.7 Å", "bare_work_function_eV": 5.03}, "fit": "3 cells of Ni₃P(101) on 6 of Sc₂C(01-11), with [1-1-1] along [1-213], in 126.3 Å² and 234 atoms; the film is strained by +0.0% and −3.3% in the plane and +2.1% along its normal", "values": {"work_of_separation_J_per_m2": 3.35, "shortest_distance_across_A": 1.8, "contact_potential_eV": 1.88}, "standard_errors": {"work_of_separation_J_per_m2": 0.04, "contact_potential_eV": 0.06}, "definitions": {"work_of_separation_J_per_m2": "The energy to part the interface into two relaxed slabs, with the film still strained.", "shortest_distance_across_A": "The shortest distance between an atom of the substrate and one of the film.", "contact_potential_eV": "The film's work function less the substrate's, on the bare faces that join.", "standard_errors": "Rough allowances for tied endings, a field in a slab or charge in r²SCAN's bands. They aren't statistical, and leave out the method's own error."}, "search": ["the learned potential PET-MAD, with D3's dispersion, relaxed 48 placings of 3 pairs of endings, and has a work of separation of 3.46 J/m² for this one", "Sc₂C ends, before relaxing and in one cell of its face, in ScC, Sc at 0.6 Å, ScC at 2.7 Å", "Ni₃P ends, before relaxing and in one cell of its face, in NiP, Ni₃ at 0.7 Å, Ni₂ at 1.2 Å, P at 1.7 Å"], "other_endings": ["in the same DFT with Ni₃P ending in Ni₃, P at 0.3 Å, NiP at 0.7 Å, Ni₂ at 1.2 Å, which ranks 0.03 J/m² behind: contact potential +1.76 eV and work of separation 3.43 J/m²", "in the same DFT with Ni₃P ending in Ni₂, P at 0.6 Å, Ni₃ at 1.2 Å, P at 1.4 Å, which ranks 0.44 J/m² behind: contact potential +1.66 eV and work of separation 3.11 J/m²", "another pair of endings ties with the first, in this ranking or in the potential's alone, so its values could have come first"], "bonding": "shortest distance across 1.80 Å (P–C, the film's atom first); contacts within 1.17 times their covalent radii and 0.7 Å of both atoms' shortest: P–C 0.8 per nm² at 1.80 Å, Ni–C 4.8 per nm² at 1.89–2.24 Å, Ni–Sc 22.2 per nm² at 2.37–3.29 Å, P–Sc 6.3 per nm² at 2.64–3.22 Å", "structure": {"cell_A": [[-1.661, 6.336, 0.0], [-18.272, -6.336, 0.0], [0.0, 0.0, 36.0]], "symbols": "Sc C Sc Sc C Sc Sc C Sc Sc C Sc Sc C Sc Sc C Sc Sc C Sc Sc C Sc Sc C Sc Sc C Sc Sc C Sc Sc C Sc Sc C Sc Sc C Sc Sc C Sc Sc C Sc Sc C Sc Sc C Sc Sc C Sc Sc C Sc Sc C Sc Sc C Sc Sc C Sc Sc C Sc Sc C Sc Sc C Sc Sc C Sc Sc C Sc Sc C Sc Sc C Sc Ni Ni Ni P P Ni Ni Ni P Ni Ni Ni Ni Ni Ni P Ni Ni Ni P P Ni Ni Ni P Ni Ni Ni Ni Ni Ni P Ni Ni Ni P P Ni Ni Ni P Ni Ni Ni Ni Ni Ni P Ni Ni Ni P P Ni Ni Ni P Ni Ni Ni Ni Ni Ni P Ni Ni Ni P P Ni Ni Ni P Ni Ni Ni Ni Ni Ni P Ni Ni Ni P P Ni Ni Ni P Ni Ni Ni Ni Ni Ni P Ni Ni Ni P P Ni Ni Ni P Ni Ni Ni Ni Ni Ni P Ni Ni Ni P P Ni Ni Ni P Ni Ni Ni Ni Ni Ni P Ni Ni Ni P P Ni Ni Ni P Ni Ni Ni Ni Ni Ni P", "substrate_atoms": 90, "positions_from_the_learned_potential_A": [[-13.29, 0.49, 6.51], [-11.63, -0.9, 6.79], [-13.29, -2.45, 6.97], [-11.63, -0.82, 9.02], [-13.29, -2.38, 9.22], [-11.63, -3.91, 9.48], [-13.29, -2.19, 11.47], [-11.63, -3.72, 11.76], [-14.95, 1.08, 12.05], [-11.64, -3.49, 13.98], [-14.95, 1.3, 14.21], [-13.28, -0.23, 14.51], [-14.99, 1.41, 16.48], [-16.55, -0.24, 16.59], [-11.55, -1.48, 16.96], [-9.97, 0.49, 6.51], [-8.31, -0.9, 6.79], [-9.97, -2.45, 6.97], [-8.3, -0.82, 9.02], [-9.97, -2.38, 9.22], [-9.97, 2.43, 9.48], [-9.97, -2.19, 11.47], [-9.97, 2.61, 11.76], [-11.63, 1.08, 12.05], [-9.97, 2.86, 14.01], [-11.64, 1.35, 14.27], [-9.97, -0.16, 14.56], [-11.72, 1.53, 16.58], [-13.31, -0.13, 16.66], [-8.35, -1.51, 16.91], [-6.65, 0.49, 6.51], [-4.99, -0.9, 6.79], [-8.31, 3.89, 6.97], [-4.98, -0.82, 9.02], [-8.31, 3.96, 9.22], [-6.65, 2.43, 9.48], [-6.64, -2.19, 11.47], [-6.64, 2.61, 11.76], [-8.31, 1.08, 12.05], [-6.61, 2.86, 14.01], [-8.29, 1.36, 14.24], [-6.6, -0.18, 14.6], [-8.25, 1.57, 16.5], [-9.94, 0.09, 16.71], [-5.18, -1.59, 17.21], [-3.33, 0.49, 6.51], [-3.33, 5.44, 6.79], [-4.99, 3.89, 6.97], [-3.32, 5.52, 9.02], [-4.98, 3.96, 9.22], [-3.32, 2.43, 9.48], [-4.98, 4.15, 11.47], [-3.32, 2.61, 11.76], [-4.98, 1.08, 12.05], [-3.32, 2.8, 14.05], [-4.96, 1.34, 14.33], [-3.38, -0.23, 14.74], [-4.99, 1.51, 16.84], [-6.65, 0.01, 16.77], [-3.63, 4.6, 17.37], [-18.28, -5.84, 6.51], [-18.28, -0.9, 6.79], [-1.66, 3.89, 6.97], [-18.27, -0.82, 9.02], [-1.66, 3.96, 9.22], [-18.27, -3.91, 9.48], [-1.66, 4.15, 11.47], [-18.27, -3.72, 11.76], [-1.66, 1.08, 12.05], [-18.27, -3.58, 14.04], [-1.67, 1.24, 14.38], [-1.68, 6.02, 14.65], [-1.71, 1.44, 16.71], [-3.42, -0.1, 16.98], [-18.08, -1.74, 17.11], [-16.61, 0.49, 6.51], [-14.96, -0.9, 6.79], [-16.61, -2.45, 6.97], [-14.95, -0.82, 9.02], [-16.61, -2.38, 9.22], [-14.95, -3.91, 9.48], [-16.61, -2.19, 11.47], [-14.95, -3.72, 11.76], [-16.61, -5.26, 12.05], [-14.97, -3.55, 14.0], [-16.63, -5.12, 14.28], [-16.59, -0.33, 14.47], [-16.45, -4.95, 16.55], [-1.59, 6.03, 16.87], [-14.83, -1.7, 17.11], [-6.35, -0.38, 29.49], [-8.8, 3.16, 29.38], [-12.6, 1.58, 29.0], [-7.28, 1.56, 29.19], [-10.83, 2.73, 28.79], [-8.77, -1.43, 28.61], [-9.38, 1.01, 28.43], [-11.38, -0.52, 28.25], [-6.59, -1.72, 27.9], [-10.76, -2.7, 27.53], [-7.32, 0.26, 27.29], [-7.47, 2.68, 26.96], [-11.19, 1.41, 26.85], [-9.8, 3.42, 26.73], [-9.52, -0.78, 26.37], [-9.07, 1.32, 26.21], [-11.8, -0.89, 25.72], [-6.35, -1.46, 25.7], [-10.14, -3.03, 25.14], [-12.48, 1.17, 25.12], [-8.36, -1.9, 24.75], [-7.92, 0.25, 24.69], [-8.49, 2.76, 24.54], [-10.42, 1.09, 24.43], [-5.76, -0.06, 23.98], [-9.97, -1.07, 23.53], [-6.41, 1.93, 23.35], [-12.69, 2.23, 23.07], [-10.32, 3.03, 22.92], [-7.28, -1.28, 22.8], [-8.61, 0.83, 22.4], [-8.17, 2.95, 22.31], [-10.95, 0.73, 21.79], [-11.6, -1.95, 21.77], [-9.36, -1.28, 21.16], [-11.59, 2.86, 21.18], [-7.49, -0.25, 20.74], [-7.02, 1.88, 20.67], [-5.87, -2.0, 20.6], [-9.48, 2.45, 20.58], [-11.13, -0.55, 19.98], [-9.58, 0.07, 18.63], [-11.67, 1.47, 19.47], [-10.19, -2.45, 19.07], [-7.84, -1.79, 19.27], [-6.72, 0.39, 18.7], [-9.91, 2.5, 18.2], [-7.86, 2.87, 18.88], [-12.44, -2.49, 29.49], [-14.89, 1.05, 29.38], [-18.69, -0.53, 29.0], [-13.37, -0.55, 29.19], [-16.92, 0.62, 28.79], [-14.86, -3.54, 28.61], [-15.47, -1.11, 28.43], [-17.47, -2.64, 28.25], [-12.68, -3.83, 27.9], [-16.85, -4.81, 27.53], [-13.41, -1.85, 27.29], [-13.56, 0.56, 26.96], [-17.28, -0.7, 26.85], [-15.89, 1.3, 26.73], [-15.61, -2.89, 26.37], [-15.16, -0.79, 26.21], [-17.89, -3.0, 25.72], [-12.44, -3.57, 25.7], [-16.23, -5.14, 25.14], [-18.57, -0.95, 25.12], [-14.45, -4.01, 24.75], [-14.01, -1.86, 24.69], [-14.58, 0.65, 24.54], [-16.51, -1.02, 24.43], [-11.85, -2.17, 23.98], [-16.09, -3.18, 23.56], [-12.53, -0.2, 23.38], [-18.84, 0.11, 23.09], [-16.46, 0.92, 22.97], [-13.37, -3.43, 22.89], [-14.81, -1.24, 22.48], [-14.3, 0.85, 22.34], [-17.06, -1.36, 21.69], [-17.72, -4.05, 21.74], [-15.45, -3.5, 21.2], [-17.72, 0.68, 21.2], [-13.67, -2.4, 20.99], [-13.19, -0.22, 20.85], [-12.1, -4.07, 20.65], [-15.66, 0.63, 20.6], [-17.11, -2.51, 19.81], [-15.18, -1.56, 19.66], [-16.36, 0.14, 18.41], [-16.44, -4.63, 19.28], [-14.08, -3.87, 18.91], [-12.65, -1.93, 19.19], [-13.7, 0.29, 18.54], [-11.85, -3.82, 18.38], [-18.53, -4.6, 29.49], [-2.71, 5.27, 29.38], [-6.51, 3.7, 29.0], [-1.19, 3.68, 29.19], [-4.74, 4.85, 28.79], [-2.68, 0.68, 28.61], [-3.28, 3.12, 28.43], [-5.29, 1.59, 28.25], [-0.5, 0.4, 27.9], [-4.67, -0.59, 27.53], [-1.23, 2.37, 27.29], [-1.38, 4.79, 26.96], [-5.1, 3.53, 26.85], [-3.71, 5.53, 26.73], [-3.43, 1.34, 26.37], [-2.98, 3.44, 26.21], [-5.71, 1.22, 25.72], [-0.26, 0.65, 25.7], [-4.05, -0.92, 25.14], [-6.39, 3.28, 25.12], [-2.27, 0.21, 24.75], [-1.83, 2.36, 24.69], [-2.4, 4.87, 24.54], [-4.33, 3.21, 24.43], [-17.94, -4.28, 23.98], [-3.9, 1.04, 23.54], [-18.62, -2.31, 23.35], [-6.6, 4.36, 23.04], [-4.27, 5.16, 22.9], [-1.23, 0.86, 22.81], [-2.63, 2.99, 22.44], [-2.15, 5.08, 22.29], [-4.89, 2.87, 21.66], [-5.53, 0.17, 21.74], [-3.29, 0.8, 21.18], [-5.52, 4.97, 21.05], [-1.48, 1.94, 20.84], [-19.2, -2.31, 20.81], [-18.09, -6.22, 20.67], [-3.46, 4.74, 20.5], [-4.93, 1.54, 19.8], [-3.05, 2.63, 19.28], [-5.5, 3.55, 19.25], [-3.99, -0.26, 18.98], [-1.78, 0.51, 19.22], [-18.71, -3.7, 18.83], [-1.71, 4.8, 18.74], [-18.06, -5.77, 18.43]], "relaxed_positions_A": [[-13.29, 0.49, 6.51], [-11.63, -0.9, 6.79], [-13.29, -2.45, 6.97], [-11.63, -0.82, 9.02], [-13.29, -2.38, 9.22], [-11.63, -3.91, 9.48], [-13.29, -2.19, 11.47], [-11.63, -3.72, 11.76], [-14.95, 1.08, 12.05], [-11.64, -3.53, 14.01], [-14.96, 1.28, 14.22], [-13.28, -0.24, 14.54], [-14.98, 1.37, 16.52], [-16.56, -0.24, 16.6], [-11.55, -1.52, 16.97], [-9.97, 0.49, 6.51], [-8.31, -0.9, 6.79], [-9.97, -2.45, 6.97], [-8.3, -0.82, 9.02], [-9.97, -2.38, 9.22], [-9.97, 2.43, 9.48], [-9.97, -2.19, 11.47], [-9.97, 2.61, 11.76], [-11.63, 1.08, 12.05], [-9.98, 2.84, 14.01], [-11.64, 1.33, 14.26], [-9.97, -0.18, 14.55], [-11.68, 1.49, 16.64], [-13.3, -0.15, 16.68], [-8.36, -1.52, 16.94], [-6.65, 0.49, 6.51], [-4.99, -0.9, 6.79], [-8.31, 3.89, 6.97], [-4.98, -0.82, 9.02], [-8.31, 3.96, 9.22], [-6.65, 2.43, 9.48], [-6.64, -2.19, 11.47], [-6.64, 2.61, 11.76], [-8.31, 1.08, 12.05], [-6.63, 2.85, 14.02], [-8.3, 1.35, 14.24], [-6.62, -0.17, 14.63], [-8.31, 1.55, 16.54], [-9.95, 0.01, 16.68], [-5.22, -1.54, 17.29], [-3.33, 0.49, 6.51], [-3.33, 5.44, 6.79], [-4.99, 3.89, 6.97], [-3.32, 5.52, 9.02], [-4.98, 3.96, 9.22], [-3.32, 2.43, 9.48], [-4.98, 4.15, 11.47], [-3.32, 2.61, 11.76], [-4.98, 1.08, 12.05], [-3.32, 2.8, 14.06], [-4.97, 1.34, 14.32], [-3.38, -0.22, 14.73], [-5.02, 1.52, 16.82], [-6.69, 0.04, 16.78], [-3.65, 4.64, 17.38], [-18.28, -5.84, 6.51], [-18.28, -0.9, 6.79], [-1.66, 3.89, 6.97], [-18.27, -0.82, 9.02], [-1.66, 3.96, 9.22], [-18.27, -3.91, 9.48], [-1.66, 4.15, 11.47], [-18.27, -3.72, 11.76], [-1.66, 1.08, 12.05], [-18.28, -3.58, 14.05], [-1.67, 1.26, 14.39], [-1.69, 6.04, 14.68], [-1.75, 1.43, 16.77], [-3.46, -0.08, 16.92], [-18.08, -1.73, 17.16], [-16.61, 0.49, 6.51], [-14.96, -0.9, 6.79], [-16.61, -2.45, 6.97], [-14.95, -0.82, 9.02], [-16.61, -2.38, 9.22], [-14.95, -3.91, 9.48], [-16.61, -2.19, 11.47], [-14.95, -3.72, 11.76], [-16.61, -5.26, 12.05], [-14.97, -3.57, 14.02], [-16.65, -5.11, 14.29], [-16.61, -0.33, 14.49], [-16.46, -4.97, 16.58], [-1.61, 6.04, 16.91], [-14.82, -1.7, 17.16], [-6.35, -0.38, 29.56], [-8.8, 3.16, 29.45], [-12.6, 1.58, 29.08], [-7.28, 1.56, 29.27], [-10.83, 2.73, 28.87], [-8.77, -1.43, 28.68], [-9.37, 1.0, 28.5], [-11.38, -0.53, 28.33], [-6.59, -1.72, 27.98], [-10.76, -2.7, 27.61], [-7.32, 0.26, 27.37], [-7.47, 2.67, 27.03], [-11.19, 1.41, 26.92], [-9.8, 3.41, 26.8], [-9.52, -0.78, 26.45], [-9.07, 1.32, 26.29], [-11.8, -0.89, 25.8], [-6.35, -1.46, 25.77], [-10.14, -3.03, 25.22], [-12.48, 1.16, 25.19], [-8.36, -1.9, 24.82], [-7.91, 0.25, 24.76], [-8.48, 2.76, 24.62], [-10.41, 1.09, 24.51], [-5.76, -0.06, 24.06], [-9.96, -1.08, 23.59], [-6.4, 1.93, 23.42], [-12.67, 2.24, 23.13], [-10.3, 3.02, 22.98], [-7.28, -1.29, 22.87], [-8.6, 0.82, 22.46], [-8.15, 2.93, 22.37], [-10.96, 0.74, 21.84], [-11.59, -1.95, 21.83], [-9.36, -1.25, 21.2], [-11.57, 2.87, 21.23], [-7.46, -0.28, 20.8], [-6.99, 1.85, 20.73], [-5.85, -2.04, 20.69], [-9.46, 2.42, 20.63], [-11.12, -0.55, 20.01], [-9.62, 0.1, 18.61], [-11.64, 1.49, 19.5], [-10.18, -2.44, 19.13], [-7.81, -1.78, 19.33], [-6.78, 0.46, 18.7], [-9.88, 2.54, 18.26], [-7.81, 2.86, 18.93], [-12.44, -2.49, 29.56], [-14.89, 1.04, 29.45], [-18.69, -0.53, 29.08], [-13.37, -0.55, 29.27], [-16.92, 0.62, 28.87], [-14.86, -3.54, 28.68], [-15.46, -1.11, 28.5], [-17.47, -2.64, 28.33], [-12.68, -3.83, 27.98], [-16.85, -4.82, 27.61], [-13.41, -1.85, 27.37], [-13.56, 0.56, 27.03], [-17.28, -0.7, 26.92], [-15.89, 1.3, 26.8], [-15.61, -2.89, 26.45], [-15.16, -0.79, 26.29], [-17.89, -3.0, 25.8], [-12.44, -3.57, 25.77], [-16.23, -5.15, 25.22], [-18.57, -0.95, 25.19], [-14.45, -4.01, 24.82], [-14.01, -1.86, 24.76], [-14.58, 0.64, 24.62], [-16.5, -1.02, 24.51], [-11.85, -2.17, 24.06], [-16.08, -3.19, 23.62], [-12.51, -0.19, 23.45], [-18.82, 0.13, 23.16], [-16.44, 0.91, 23.02], [-13.36, -3.43, 22.94], [-14.8, -1.24, 22.54], [-14.27, 0.86, 22.39], [-17.06, -1.36, 21.76], [-17.71, -4.05, 21.8], [-15.44, -3.5, 21.26], [-17.68, 0.69, 21.25], [-13.66, -2.41, 21.04], [-13.17, -0.22, 20.89], [-12.07, -4.07, 20.67], [-15.64, 0.6, 20.65], [-17.11, -2.52, 19.89], [-15.18, -1.58, 19.7], [-16.38, 0.12, 18.45], [-16.45, -4.6, 19.33], [-14.08, -3.87, 18.95], [-12.63, -1.94, 19.24], [-13.65, 0.29, 18.57], [-11.83, -3.81, 18.37], [-18.53, -4.6, 29.56], [-2.71, 5.27, 29.45], [-6.5, 3.69, 29.08], [-1.19, 3.67, 29.27], [-4.74, 4.84, 28.87], [-2.68, 0.68, 28.68], [-3.28, 3.11, 28.5], [-5.29, 1.59, 28.33], [-0.5, 0.39, 27.98], [-4.67, -0.59, 27.61], [-1.23, 2.37, 27.37], [-1.38, 4.79, 27.03], [-5.1, 3.52, 26.92], [-3.71, 5.53, 26.8], [-3.43, 1.33, 26.45], [-2.98, 3.43, 26.29], [-5.71, 1.22, 25.8], [-0.25, 0.65, 25.77], [-4.05, -0.92, 25.22], [-6.39, 3.28, 25.19], [-2.27, 0.21, 24.82], [-1.82, 2.36, 24.76], [-2.39, 4.87, 24.62], [-4.32, 3.2, 24.51], [-17.94, -4.28, 24.06], [-3.89, 1.03, 23.59], [-18.6, -2.3, 23.42], [-6.59, 4.36, 23.12], [-4.26, 5.15, 22.96], [-1.23, 0.85, 22.87], [-2.62, 2.98, 22.49], [-2.13, 5.08, 22.35], [-4.9, 2.87, 21.72], [-5.53, 0.16, 21.82], [-3.32, 0.82, 21.2], [-5.49, 5.0, 21.09], [-1.48, 1.93, 20.91], [-19.2, -2.33, 20.84], [-18.02, -6.24, 20.74], [-3.43, 4.67, 20.57], [-4.93, 1.57, 19.8], [-3.05, 2.6, 19.23], [-5.46, 3.62, 19.28], [-3.86, -0.12, 18.86], [-1.69, 0.47, 19.36], [-18.72, -3.68, 18.85], [-1.74, 4.8, 18.77], [-18.04, -5.77, 18.48]], "largest_force_eV_per_A": 0.032}, "notes_on_the_results": {"warnings": ["The interface has rearranged, moving an atom of Ni in Ni₃P by 2.1 Å. The work includes that, and another search could end elsewhere."]}, "run_times": ["structure search with the learned potential PET-MAD and D3 (234 atoms): 459 s on 16 vCPUs (Intel Xeon).", "r²SCAN+rVV10 relaxation of a slab in our DFT code, 7 runs (90 to 234 atoms): 158 to 3,313 s each on 16 vCPUs (AMD EPYC, Intel Xeon).", "r²SCAN+rVV10 single point of a slab in our DFT code, 3 runs (234 atoms): 371 to 573 s each on 60 vCPUs (AMD EPYC).", "r²SCAN+rVV10 single point of a slab in our DFT code, 4 runs (90 to 144 atoms): 84 to 465 s each on 16 vCPUs (AMD EPYC, Intel Xeon)."]}